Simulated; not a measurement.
{"formula": "ZnIn4", "space_group": "I4/m", "property": "relaxed structure and formation energy", "method": {"name": "r²SCAN", "program": "dft", "known_error": "On alloys and other crystals with few anions or none in our tests, it missed measured formation enthalpies by 0.05 eV per atom and volumes by 1.5% on average. Its competing phases and elements may have used any of our builds. Put on one zero, their energies agreed within 0.13 meV per atom in nine of ten, but about one magnetic run in fifty ended in another state."}, "notes": ["A learned potential took the relaxation's first steps, and DFT finished it. No distortion of lower symmetry was looked for, except any that an order of spins or orbitals brings, so the crystal may be unstable against one.", "The hull is built from a list of measured and predicted phases of these elements, in the same method. Most of those were relaxed by a learned potential and then loosely by DFT, which in a few left the potential's cell as it was.", "The states at the Fermi level are averaged over about 0.1 eV.", "The formation energy is relative to hcp Zn and tetragonal In."], "structure": {"cell": {"a": 7.384, "c": 4.396}, "sites": [["Zn", "2a", 0, 0, 0], ["In", "8h", 0.21, 0.4038, 0]], "relaxed_in": "r²SCAN", "before_relaxation": {"source": "a calculated one from the Alexandria database", "space_group": "I4/m", "cell": {"a": 7.423, "c": 4.534}, "sites": [["Zn", "2a", 0, 0, 0], ["In", "8h", 0.2073, 0.3994, 0]]}}, "values": {"formation_energy_eV_per_atom": 0.077, "energy_above_hull_meV_per_atom": 83, "cohesive_energy_eV_per_atom": 2.14, "band_gap_eV": 0.0, "states_at_fermi_level_per_eV_per_atom": 0.41, "unenhanced_sommerfeld_coefficient_mJ_per_K2_per_mol_of_atoms": 0.96, "density_g_per_cm3": 7.27, "volume_Å3_per_atom": 23.97, "magnetic_order": "none", "dimensions_of_bonding": 3, "is_polar": false, "nearest_neighbours_Å": {"Zn–In": 3.15}, "neighbours": {"Zn": "12 In (8 at 3.15 and 4 at 3.36 Å) [cuboctahedron]", "In": "3 Zn (2 at 3.15 and 1 at 3.36 Å) and 9 In at 3.19 to 3.41 Å [cuboctahedron]"}, "lowest_mixture_of_other_formulas": [{"formula": "ZnIn2", "space_group": "Fm-3m", "share_of_atoms": 0.6, "formation_energy_eV_per_atom": -0.011, "structure_is_from": "Alexandria"}, {"formula": "In", "share_of_atoms": 0.4}], "energy_above_that_mixture_meV_per_atom": 83}, "notes_on_the_results": {"notes": ["Another structure of this formula, one from Alexandria in space group Fmmm, lies 21 meV per atom below the crystal. That structure has a formation energy of 0.055 eV per atom and 23.7 Å³ per atom, and is listed with 5 atoms in its primitive cell. On its own mesh of k-points, that structure's gap is zero in r²SCAN.", "No moments survive from a start with parallel spins."]}, "run_times": {"relaxation_and_ground_state": ["The learned potential PET-MAD, first guess at the structure, which DFT may not use (5 atoms): 11 s on 4 vCPUs (Intel Xeon).", "r²SCAN single point, 3 runs (5 atoms): from 8 s (256 k-points, light settings) to 12 s (256 k-points, spin-polarised, light settings) on 4 vCPUs (Intel Xeon), summing to 29 s.", "r²SCAN relaxation (5 atoms, 320 k-points, 5 steps): 19 s on 4 vCPUs (Intel Xeon).", "r²SCAN relaxation (5 atoms, 768 k-points, 6 steps): 19 s on 16 vCPUs (Intel Xeon).", "r²SCAN single point with band energies (5 atoms, 360 k-points, bands at 282 k-points): 29 s on 4 vCPUs (Intel Xeon).", "Together these used 11 vCPU-minutes."]}}